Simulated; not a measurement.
{"formula": "Na2Ca2(CO3)3", "space_group": "Amm2", "property": "second-order optical susceptibility", "method": {"name": "r²SCAN perturbation theory to third order, for the electrons at low frequency with the ions held", "program": "The DFT code, with our own scripts for the figures over directions", "known_error": "In our tests on 17 crystals with gaps over 1.5 eV in r²SCAN, a main entry was typically 15% from the one measured with infrared light and at worst 3 times it, in NaNO₂, and small entries were far rougher."}, "notes": ["The response has local fields but no excitons, and keeps r²SCAN's own gap, which is about 5.4 eV on its k-mesh, though a mesh can miss the band edges.", "d is half of χ⁽²⁾, in Voigt's notation with x, y and z along a, b and c. Symmetry, and Kleinman's at low frequency, gives the entries that aren't listed, and all change sign in the inverted crystal.", "A powder's d is Kurtz and Perry's root mean square over orientations, which ignores phase matching. The largest d is a size, without its sign.", "Miller's ratio is the powder's d over the cube of the mean linear susceptibility.", "The remaining notes are on the crystal's structure and ground state.", "The gap in r²SCAN is typically 20 to 30% too narrow, by our tests."], "values": {"powder_d_pm_per_V": 0.73, "largest_d_with_pump_and_harmonic_polarised_alike_pm_per_V": 1.21, "light_polarised_for_that_d": "along c", "d_pm_per_V": {"d33": -1.21, "d31": 0.94, "d32": 0.34}, "refractive_indices_for_light_polarised": {"along a": 1.579, "along b": 1.584, "along c": 1.546}, "miller_ratio_pm_per_V": 0.233}, "measured": ["Measured: refractive index 1.555 (shortite, at 589 nm, single listed index)."], "structure": {"cell": {"a": 4.945, "b": 11.005, "c": 7.072}, "sites": [["Na", "2a", 0, 0, 0], ["Na", "2b", 0.5, 0, 0.3114], ["Ca", "4d", 0, 0.2162, 0.3846], ["C", "2a", 0, 0, 0.6123], ["C", "4e", 0.5, 0.2051, 0.0576], ["O", "2a", 0, 0, 0.4273], ["O", "4d", 0, 0.1018, 0.6992], ["O", "4e", 0.5, 0.1957, 0.4636], ["O", "8f", 0.2735, 0.1547, 0.1023]], "relaxed_in": "r²SCAN", "starting_structure": "a measured one from the Crystallography Open Database"}, "ground_state": {"method": "r²SCAN", "program": "dft", "energy_above_hull_meV_per_atom": 0, "magnetic_order": "none"}, "run_times": {"this_property": ["r²SCAN DFPT Raman tensors and χ⁽²⁾ with their ground state (16 atoms, 36 k-points, further k-points of its own for the field's response): 33 s on 16 vCPUs (AMD EPYC)."]}}